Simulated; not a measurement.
{"what": "Modifying a surface, as before an etch: added HCl, on α-quartz SiO₂(0001) with 9.7 geminal silanols per nm²", "coverage": "6 HCl molecules in the cell, which is 4.2 per nm², or 6/7 for each (1×1) cell of the unreconstructed face", "series": "The coverage changes, through 1, 2, 4, 6 and 8 in the cell.", "method": "Plane-wave PAW DFT in our DFT code, with a smooth cutoff centred on 570 eV, a Γ-centred 2×2 mesh, a dipole correction, and Gaussian smearing of 0.02 eV, extrapolated to zero. Slabs and gases were relaxed in r²SCAN+rVV10. RPBE, rev-vdW-DF2 and HSE06 are single points on the r²SCAN+rVV10 structures and lattice, and of those only rev-vdW-DF2 has dispersion. The cell keeps the untreated lattice, so a modified layer can be strained. Energies have no zero-point, thermal or spin–orbit terms, and none is a barrier. Each slab's energy had a search for lower electronic states, spin-polarised ones included (a lighter one in HSE06). Each gas is the lowest of a few shapes, in each functional's own lowest spin, which needn't be the measured ground state.", "starting_surface": "H₂₈O₈₄Si₃₅, over 143.6 Å². The slab was cut from the bulk crystal, with five planes of Si. Its lowest layers are held at the bulk's places, and their cut bonds are capped with OH. Its top was annealed with the learned potential PET-MAD-S 1.6, and r²SCAN+rVV10 then chose among several forms.", "search": "Basin hopping with short anneals, on the learned potentials PET-MAD-XS and PET-MAD-S (1.6), which have no spin, tried 7,987 structures, with the added atoms on the surface, in its bonds and beneath it. From the lowest, 400 more were tried on another learned potential. The lowest structures with other added elements were also tried here, first on a learned potential. The surface's own atoms could move, but none was added or lost. A structure didn't count if a molecule had come off (but for a hydride that hydrogen bonds hold), if two like added atoms had bonded, if one lay among the held atoms, or if it stood over 6 Å above the starting top. DFT calculated 20 of them and relaxed 19, with PET-MAD-S choosing the optimiser's steps. The lowest in this cell needn't be the real surface's form, nor one that it can reach.", "known_errors": "This surface's values haven't been checked against measurements. On elemental metals, r²SCAN+rVV10 overbound 14 measured adatoms by a mean 12% of their bonds (0.41 eV), and RPBE erred by 5%. Against nine measured enthalpies of reactions among main-group gases, the bare electronic energies were off by a mean 2% (0.16 eV) in r²SCAN+rVV10, 8% in RPBE, 5% in rev-vdW-DF2 and 2% in HSE06. Against four of tungsten's fluorides, which also lack spin–orbit coupling, r²SCAN+rVV10 overbound by a mean 7% (0.9 eV). Removal energies haven't been checked against measurements, and aren't etch rates. They can jump by several eV between coverages, with how well the hole heals. Of about 1,600 whose remaining atoms another calculation also reached, a fifth were over 10% lower with the rest in its lowest known form. RPBE's removal energies can be far below the others'. In one test each on Si, TiN and HfO₂, relaxing the slabs in RPBE at its own volume raised them by 1, 5 and 19% (up to 0.65 eV), which closed under a fifth of that difference. A second search, twice as hard and from another seed, ended over 0.05 eV a cell above or below the first in 3 of 78 plain overlayers, and in 33 of 76 rebuilt layers. Those 33 differed by a median 3% of the mean reaction energy (0.04 eV), and four by over 10%. On the same structures and one k-point, VASP differed from our DFT code by a mean 0.7% in both 173 reaction energies (0.01 eV) and 100 removal energies (0.03 eV).", "lowest_structure_in_r²SCAN+rVV10": "The added atoms lie on the surface, and break none of its back bonds. Still whole: 2 of the 6 HCl. Formed, and still on the surface: 2 H₂O (2 bonded to an atom of the surface) and 1 H₃O⁺.", "reaction_energies_eV (negative is downhill)": [{"reaction": "HCl(g) → HCl(surface, split or whole)", "mean_from_the_starting_surface": {"r²SCAN+rVV10": -0.37, "RPBE": -0.01, "rev-vdW-DF2": -0.33, "HSE06": -0.19}, "methods_on_its_sign": "too near zero to tell", "mean_from_4_to_6_in_the_cell": {"r²SCAN+rVV10": -0.48, "RPBE": 0.0, "rev-vdW-DF2": -0.39, "HSE06": -0.24}}], "taking_off_an_atom": {"about": "The energy to take one atom of the surface into the gas, alone or with ligands from within 5 Å. PET-MAD-S ranked up to 12 unlike atoms that have enough within that reach, mostly with only their own and the nearest others, and DFT relaxed what the easiest of those left behind. That had no further search, so each value is an upper bound on its reaction's energy in this cell. A lone atom was taken from a modified site. Bonds and moves are net changes, since a like atom can drop into the hole. Only these products were tried.", "from_this_surface": [{"leaves_as": "H₂O(g)", "its_unpaired_electrons_in_r²SCAN+rVV10": 0, "energy_eV": {"r²SCAN+rVV10": 0.97, "RPBE": 0.68, "rev-vdW-DF2": 0.95, "HSE06": 0.86}, "methods_on_the_sign": "they agree", "bonds_cut": {"Si–O": 1, "Cl–H": 1}, "net_bonds_gained_by_the_rest": {"Si–Cl": 1}, "its_ligands": "It had 1 of its 2 ligands, and took 1 from other atoms.", "atoms_tried": 12, "largest_move_of_the_rest_Å": 2.4}]}, "the_modified_layer": {"about": "All in r²SCAN+rVV10, as means over each group. For the surface's own atoms, two numbers are the values before and after the modification. Bonds are judged by distance. A back bond joins two of the starting surface's atoms, other than H and terminal groups, and counts as broken once it's 25% longer or another atom has gone into it. ICOHP (more negative for a stronger covalent bond, and not a bond energy) and the bond order ICOBI come from our DFT code's own, still provisional projection, and compare only between bonds of the same elements. Bader's charges are left out where their basins are in doubt. Löwdin's depend on the projection, and show only trends.", "added_atoms": [{"atoms": "3 Cl, held by hydrogen bonds alone", "Bader_charge_e": -0.68, "Löwdin_charge_e": -0.46}, {"atoms": "2 Cl, bonded to 1 H", "height_over_those_Å": 0.32, "Bader_charge_e": -0.42, "Löwdin_charge_e": -0.24, "Cl–H": {"length_Å": 1.321, "ICOHP_eV": -7.42, "ICOBI": 0.81}}, {"atoms": "1 Cl, bonded to 1 Si", "height_over_those_Å": 1.66, "Bader_charge_e": -0.77, "Löwdin_charge_e": -0.18, "Cl–Si": {"length_Å": 2.007, "ICOHP_eV": -8.54, "ICOBI": 0.96}}, {"atoms": "4 H, bonded to 1 O", "height_over_those_Å": -0.27, "Bader_charge_e": 0.66, "Löwdin_charge_e": 0.4, "H–O": {"length_Å": 1.032, "range_Å": [1.02, 1.07], "ICOHP_eV": -7.95, "ICOBI": 0.61}}, {"atoms": "2 H, bonded to 1 Cl", "height_over_those_Å": -0.32, "Bader_charge_e": 0.39, "Löwdin_charge_e": 0.25, "H–Cl": {"length_Å": 1.321, "ICOHP_eV": -7.42, "ICOBI": 0.81}}], "lowest_and_highest_added_atom_over_the_starting_top_Å": [-0.14, 2.98], "mean_distance_to_the_nearest_like_added_atom_Å": {"H": 3.1, "Cl": 3.86}, "the_surface's_atoms": [{"atoms": "2 O, bonded to 1 H of the added atoms", "rise_Å": -0.01, "Bader_charge_e": [-1.47, -1.45], "change_of_Löwdin_charge_e": 0.11}, {"atoms": "1 lifted O, bonded to 2 H of the added atoms", "rise_Å": 3.37, "Bader_charge_e": [-1.47, -1.21], "change_of_Löwdin_charge_e": 0.25}, {"atoms": "1 Si, bonded to 1 Cl of the added atoms", "rise_Å": 0.06, "Bader_charge_e": [3.35, 3.29], "change_of_Löwdin_charge_e": -0.15, "back_bonds_an_atom": {"before": 2.0, "kept": 2.0}, "kept_back_bonds": {"to": "O", "length_Å": [1.62, 1.609], "ICOHP_eV": [-8.92, -8.95], "ICOBI": [0.741, 0.769]}}], "broken_back_bonds_in_the_cell": 0, "held_by_hydrogen_bonds_alone": {"H₃O⁺": 1, "HCl": 2, "Cl⁻": 3}}, "levels_eV": {"about": "The edges are the highest filled and lowest empty levels on the mesh, from the vacuum over the top face. The whole slab's are often states of its untreated back. They are a thin slab's, which may be surface states, and aren't the bulk's ionisation energy or electron affinity.", "edges": {"r²SCAN+rVV10": {"before": {"whole_slab": [-8.36, -1.91]}, "after": {"whole_slab": [-8.37, -2.63]}}, "HSE06": {"before": {"whole_slab": [-9.29, -1.64]}, "after": {"whole_slab": [-8.96, -2.38]}}}, "rise_of_the_vacuum_level_over_the_held_atoms'_potential": {"r²SCAN+rVV10": 0.78, "RPBE": 0.81, "rev-vdW-DF2": 0.75, "HSE06": 0.8}}, "other_structures": {"others_that_r²SCAN+rVV10_relaxed_to_within_0.01_to_0.2_eV_a_cell": 4, "some_with_other_sites_or_bonds (which needn't be the next lowest)": [{"r²SCAN+rVV10_energy_above_this_one_eV_a_cell": 0.15, "added_atoms": "3 Cl bonded to 1 H; 3 H bonded to 1 Cl; 3 H bonded to 1 O; 2 Cl held by hydrogen bonds alone; 1 Cl bonded to 1 Si. Broken bonds of the surface's own: 0."}]}, "structure": {"about": "Relaxed in r²SCAN+rVV10, in Cartesian Å, and without its 79 deepest atoms.", "cell": [[12.878, 0.0, 0.0], [-6.439, 11.153, 0.0], [0.0, 0.0, 29.0]], "added": ["H 7.71 7.68 14.27", "H 7.49 9.33 14.23", "Cl 2.57 7.36 13.59", "H -2.10 10.88 13.59", "Cl -2.12 8.81 13.57", "Cl 7.37 5.99 13.46", "Cl 6.58 10.82 13.42", "Cl 4.38 1.02 13.31", "H 3.47 7.69 12.68", "Cl 0.70 4.49 12.00", "H 2.11 1.39 11.16", "H -3.86 7.60 11.15"], "others": ["O -4.86 8.57 14.66", "H -3.89 8.68 14.37", "H 8.46 6.31 12.15", "H -0.59 9.41 12.13", "H 1.19 0.13 12.11", "H -3.07 9.14 11.94", "H 5.21 10.81 11.89", "H 6.10 5.92 11.88", "H 1.38 7.25 11.74", "O -0.03 9.79 11.42", "O 4.44 8.14 11.41", "O 9.05 6.60 11.31", "H 6.58 0.35 11.29", "H 8.74 1.60 11.28", "O 1.77 0.38 11.25", "H 4.38 9.11 11.24", "O 5.13 3.23 11.24", "O 9.69 1.84 11.22", "H 5.20 4.21 11.19", "H 9.98 3.43 11.15", "O -3.65 9.09 11.11", "O 4.65 10.70 11.08", "O 10.36 4.34 11.07", "O 5.60 5.83 11.03", "H 3.53 2.81 11.03", "O 6.96 1.21 11.00", "O 1.01 7.35 10.84", "O 2.58 2.61 10.77", "Si 1.68 3.93 10.34", "Si 5.19 7.22 10.31", "Si 0.61 8.80 10.30", "Si 10.61 0.88 10.29", "Si 6.16 2.41 10.27", "Si -3.01 5.58 10.24", "Si -3.98 10.41 10.24", "O -0.95 1.69 9.81", "O 2.78 4.97 9.80", "O 7.37 3.36 9.76", "O 6.51 7.98 9.74", "O -1.78 6.46 9.71", "O 1.89 9.60 9.70", "O -2.67 11.11 9.65", "O 0.64 3.61 9.15", "O -5.01 10.08 9.06", "O -0.42 8.59 9.05", "O 4.25 6.93 9.02", "O 8.85 5.35 9.01", "O 5.27 1.98 8.99", "O 9.77 0.47 8.97", "Si -0.44 2.57 8.55", "Si 3.22 5.82 8.50", "Si 6.87 8.94 8.49", "Si -1.37 7.42 8.48", "Si 7.83 4.22 8.48", "Si 2.28 10.52 8.45", "Si 4.18 0.94 8.43", "O 5.55 9.63 7.88", "O -2.71 8.07 7.86", "O -1.70 3.30 7.86", "O 2.87 1.67 7.85", "O 7.41 0.09 7.84", "O 1.93 6.49 7.82", "O 6.54 4.90 7.81", "O 0.29 1.68 7.42", "O 3.95 4.88 7.39", "O 8.58 3.30 7.38", "O -0.64 6.55 7.32", "O 7.61 8.11 7.32"]}, "beyond_DFT": {"method": "The RPA is exact exchange and the random-phase approximation's correlation on PBEsol's orbitals, in our DFT code, as single points without spin on the r²SCAN+rVV10 structures, and rSE adds renormalised single excitations. The slabs have one shifted k-point, or 2×2 where that needed a large correction, and 10 Å or more of vacuum, and the response a cutoff of 200 eV, with our DFT code's own corrections for the mesh and that cutoff. A 2×2 mesh moved three such energies by at most 2%, and six with large corrections by 1 to 22% (about 0.02 eV at most). 400 eV moved three on Si(100) by about 1%. These values haven't been checked against measurements.", "k_mesh": "1×1", "reaction": "HCl(g) → HCl(surface, split or whole)", "mean_from_the_starting_surface_eV": {"RPA": -0.13, "RPA+rSE": -0.22}}, "run_times": ["r²SCAN+rVV10 relaxation of the starting surface in our DFT code, with other functionals' single points (147 atoms): 411 s on 16 vCPUs (AMD EPYC).", "r²SCAN+rVV10 relaxations of a gas in our DFT code, with other functionals' single points, 2 runs (2 to 3 atoms): 291 to 800 s each on 8 vCPUs (AMD EPYC).", "relaxations with the treatment undone, on the learned potential PET-MAD-S (1.6): 85 s on 16 vCPUs (AMD EPYC).", "HSE06 single points in our DFT code, from r²SCAN+rVV10's states, 2 runs (147 to 159 atoms): 38 to 60 s each on one H200.", "basin hopping on the learned potentials PET-MAD-XS and PET-MAD-S (1.6) (159 atoms): 2,897 s on 32 vCPUs (AMD EPYC).", "basin hopping on the learned potentials PET-MAD-XS and PET-MAD-S (1.6) (159 atoms): 7,034 s on 16 vCPUs (AMD EPYC).", "random changes to structures, with no calculation, 2 runs: 9 to 12 s each on 4 vCPUs (AMD EPYC).", "relaxations with a learned potential, and not DFT, 3 runs (159 atoms): 3 to 69 s each on one shared H100.", "r²SCAN+rVV10 relaxations of a coverage's candidates in our DFT code, with other functionals' single points (159 atoms): 3,597 s on 16 vCPUs (AMD EPYC).", "r²SCAN+rVV10 relaxations of the surfaces that products leave behind, in our DFT code, with other functionals' single points (156 atoms): 1,436 s on 16 vCPUs (AMD EPYC).", "the RPA on PBEsol's orbitals, in our DFT code, 2 runs (147 to 159 atoms): 70 to 75 s each on one H200.", "the RPA on PBEsol's orbitals, in our DFT code (2 atoms): 12 s on one H100."]}